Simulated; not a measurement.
{"formula": "KAg2FeV2O8", "space_group": "P-3", "property": "magnetocrystalline anisotropy and orbital moments", "method": {"name": "r²SCAN with spin–orbit coupling, in the projected form, by second variation", "program": "dft", "known_error": "On insulators with first-row d³ or high-spin d⁵ ions in our tests, it missed the measured anisotropy by up to 0.35 meV per magnetic atom. On eight of those in the DFT code, second variation missed by up to 0.13 meV, which was half of that crystal's measured value, and gave the wrong sign for one with a tiny anisotropy. r²SCAN has no unique form for spins that can tilt. On 60 random magnets with small cells, in the DFT code but with older PAW data and coarser k-meshes, the spin–orbit part in its multicollinear form, which we trust less, differed from the projected form's by a median of 21%, and had the other sign for 6. In the projected form, second variation came within 10% of self-consistent runs for 56 of the 58 of those that had both."}, "notes": ["These values belong to the calculated collinear order, which may well not be the real one, and another order would have others.", "The anisotropy is for 0 K, and includes the dipolar energy. We haven't tested the orbital moments against measurements.", "An element's sites are numbered as they come in the structure.", "The remaining notes are on the crystal's structure and ground state.", "In our tests on oxides, the gap in r²SCAN with a U missed measured ones by 0.5 eV on average, and was about as often too wide as too narrow.", "r²SCAN+U can choose the wrong magnetic order, or give one to a crystal that really has none."], "values": {"anisotropy_constant_MJ_per_m3": -0.2, "anisotropy_energy_meV_per_magnetic_atom": -0.24, "easy_plane_at_right_angles_to": "[0.03 0.02 1]", "direction_is_clear_of_the_known_error": false, "orbital_moments_μB": {"spins along [0.03 0.02 1]": {"Fe": 0.013}, "spins along [1 0 −0.01]": {"Fe": 0.016}}}, "structure": {"cell": {"a": 5.471, "c": 7.291}, "sites": [["K", "1a", 0, 0, 0], ["Ag", "2d", "1/3", "2/3", 0.2806], ["Fe", "1b", 0, 0, 0.5], ["V", "2d", "1/3", "2/3", 0.7365], ["O", "2d", "1/3", "2/3", 0.9629], ["O", "6g", 0.0824, 0.3308, 0.6614]], "relaxed_in": "r²SCAN+U (U = 2.5 eV on Fe and 1 eV on V)", "starting_structure": "a calculated one from the Materials Project"}, "measured": ["The measured direction of the moments is in the basal plane, at 1.5 K, by neutron diffraction, on a powder (Amuneke et al., Chemistry of Materials, 2014).", "A measured direction is that of the real order, which may not be the calculated one, and can change with temperature."], "ground_state": {"method": "r²SCAN+U", "program": "dft", "energy_above_hull_meV_per_atom": 0, "magnetic_order": "antiferromagnetic"}, "notes_on_the_results": {"notes": ["In the calculated order, spins are opposed in 2/3 of the Fe–Fe pairs at 5.47 Å and in all at 7.29 Å. The real crystal's pattern can be another.", "Spin–orbit coupling is added to the collinear state by second variation. In r²SCAN the spin moments within atomic spheres are Fe ±3.93, O2 ±0.07 μB. This calculation leaves out the U, so its moments and gap differ from the ground state's. Without spin–orbit coupling, and on a rough k-mesh, the gap is about 1.7 eV.", "The spins come out lying in the plane at right angles to [0.03 0.02 1]. Along [0.03 0.02 1] they cost 0.240 meV per magnetic atom more, so K = −0.204 MJ/m³. In our tests on insulators semilocal functionals have missed by as much as this K, so which direction is easiest is in some doubt. The order has less symmetry than the crystal, and this is for the domain whose spins are reversed by the shortest step along [110] and kept by that along a.", "In meV per magnetic atom, the energy along [1 0 −0.01] less that along [0.03 0.02 1] is made of −0.228 from spin–orbit coupling in second variation and −0.012 from the dipolar fields between the atoms (without a sample's shape). Half the change in each element's spin–orbit energy is K +0.000, Ag −0.069, Fe −0.120, V −0.034, O −0.005. That splits what two elements cause together equally between them, and would add up to the first part if second order were exact.", "Orbital moments are means over a site's atoms, projected on orthogonalised (Löwdin) atomic orbitals, in second variation, and positive where parallel to the atom's spin.", "The dipolar part is summed over the spin density of the run without spin–orbit coupling. It leaves out each atom's field on itself, taking an atom to be all the points that lie nearest to it. With touching spheres as the atoms, it would be −0.013 meV per magnetic atom, in place of −0.012.", "In its projected form, r²SCAN sees the spin density only along the direction that is being tested, so a tilt of the spins away from that direction has no exchange field.", "The finest k-mesh has 360 points, with a smearing of 0.05 eV. The directions are compared by their free energies at that smearing. The PAW data and the cutoff, of 594 eV, are the defaults of the DFT code."]}, "run_times": {"this_property": ["r²SCAN single point (28 atoms, 45 k-points, spin-polarised): 20 s on 8 vCPUs (Intel Xeon).", "NumPy and SciPy, dipolar sum over the spin density: 11 s on 8 vCPUs (Intel Xeon).", "r²SCAN single point with force-theorem magnetic anisotropy, continued from the converged state (28 atoms, 45 k-points, 360-point k-mesh for the non-self-consistent bands, spin-polarised): 5.5 min on 8 vCPUs (Intel Xeon).", "Together these used 48 vCPU-minutes."]}}